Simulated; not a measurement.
{"material": "amorphous Co₈₆Zr₁₄", "nominal_atomic_percent": {"Co": 86.0, "Zr": 14.0}, "how_its_cells_were_made": "The learned potential PET-OMat-S 1.0 cooled 4 melts of about 100 atoms (starting temperature 1500 to 1900 K) at 12 to 15 K/ps, with its pressure corrected to DFT's, to 45% of their starting temperature, and then to 300 K in a few ps. VASP, in r²SCAN at one k-point, with collinear spin from a ferromagnetic start, then relaxed each glass's atoms and volume at 0 K. So fast a quench leaves more disorder than a real glass has, and the composition may really crystallise or unmix.", "cell": "Number 1 of 4. One cell's values scatter about the glass's.", "atoms_in_the_cell": {"Co": 86, "Zr": 14}, "structure": {"method": "A learned potential's quench, relaxed in r²SCAN by VASP.", "cubic_cell_side_angstrom": 10.741, "positions_angstrom": {"Co": [[7.25, 4.48, 8.16], [1.46, 9.29, 7.54], [7.73, 2.51, 4.57], [8.65, 2.52, 1.03], [4.04, 0.87, 2.01], [4.3, 3.15, 1.94], [1.39, 4.34, 6.37], [9.37, 0.59, 9.98], [6.48, 1.83, 1.44], [3.05, 0.46, 4.35], [4.88, 1.57, 10.48], [1.38, 3.34, 8.58], [1.9, 7.45, 9.0], [5.29, 0.25, 8.4], [10.41, 7.82, 8.12], [10.67, 5.74, 2.7], [2.19, 4.37, 2.4], [7.87, 2.47, 7.0], [5.6, 2.55, 8.28], [4.52, 7.21, 1.74], [4.99, 5.09, 7.9], [1.94, 5.64, 4.31], [8.5, 7.3, 1.45], [3.37, 10.18, 6.64], [0.59, 1.07, 4.19], [6.61, 0.88, 5.93], [3.72, 5.13, 0.75], [3.4, 3.31, 7.16], [8.77, 6.23, 7.89], [10.11, 8.58, 5.96], [7.99, 4.72, 5.79], [7.75, 5.83, 3.6], [10.73, 7.87, 1.69], [0.33, 5.64, 8.31], [9.02, 4.69, 9.83], [9.46, 1.69, 3.12], [5.61, 6.45, 5.61], [3.48, 5.51, 5.97], [3.36, 9.45, 8.92], [9.13, 7.79, 3.68], [6.47, 6.11, 1.5], [9.29, 0.68, 5.76], [5.36, 2.01, 3.77], [0.74, 3.53, 4.07], [4.02, 9.31, 2.29], [6.96, 0.2, 10.32], [3.85, 7.5, 7.35], [9.91, 9.95, 3.91], [9.67, 3.98, 7.63], [2.66, 5.43, 8.19], [7.97, 9.51, 5.29], [8.7, 4.98, 1.36], [9.16, 3.99, 3.48], [4.37, 1.38, 6.16], [7.42, 6.67, 9.99], [5.21, 10.39, 4.23], [7.8, 2.32, 9.4], [0.04, 3.44, 1.74], [6.09, 10.43, 1.92], [3.25, 1.39, 8.61], [9.89, 2.91, 5.59], [4.79, 9.88, 10.72], [2.27, 6.9, 2.32], [6.51, 6.77, 7.74], [1.53, 7.09, 6.48], [3.08, 3.19, 4.66], [6.6, 8.49, 0.64], [8.21, 8.55, 7.54], [7.5, 0.39, 3.71], [7.75, 0.15, 8.0], [1.26, 9.75, 5.24], [10.04, 10.2, 7.81], [9.91, 1.75, 7.95], [3.84, 3.85, 9.52], [6.86, 3.73, 2.71], [2.07, 1.96, 2.69], [2.7, 8.27, 0.45], [1.01, 0.87, 9.19], [6.3, 8.92, 9.05], [7.82, 7.14, 5.69], [0.72, 7.79, 4.05], [2.67, 0.02, 0.21], [10.32, 2.86, 10.06], [8.55, 8.97, 9.81], [0.2, 1.05, 1.03], [9.78, 6.92, 10.22]], "Zr": [[1.45, 1.5, 6.5], [4.66, 5.3, 3.39], [5.75, 9.12, 6.52], [8.75, 10.14, 1.56], [1.18, 5.59, 0.11], [6.26, 4.1, 10.69], [1.51, 9.86, 2.48], [3.37, 8.09, 4.67], [6.48, 8.2, 3.39], [10.21, 5.82, 5.44], [2.22, 2.57, 0.22], [0.48, 9.33, 10.25], [4.61, 6.99, 9.85], [5.67, 3.7, 5.81]]}}, "density": {"method": "The volume that VASP's r²SCAN gave after the learned potential's quench.", "known_error": "Against 31 measured amorphous metals it was 3% high on average, and its root-mean-square error in a change was 9%.", "g_per_cm3": 8.5}}